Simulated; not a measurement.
{"material": "amorphous Ti₆₃Hf₂₇Mg₁₀ oxide", "family": "amorphous high-κ oxides", "design": {"base": "Ti", "second": "Mg", "second_percent": 10, "third": "Hf", "third_percent": 27, "fourth": null, "fourth_percent": 0, "nitrogen": 0}, "nominal_atomic_percent": {"Hf": 9.31, "Mg": 3.45, "O": 65.52, "Ti": 21.72}, "method": "One cell of this glass, which learned potentials quenched from the melt and DFT then relaxed. One cell's values scatter about the glass's. Springs kept the hot anions from pairing. So fast a quench leaves more disorder than a real glass has, and the composition may really crystallise or unmix. VASP then calculated the cells in r²SCAN+rVV10 at one k-point, without spin. A cell counts as relaxed if no force is over 0.15 eV/Å. A learned potential proposes how the ions follow a strain or a field, and directions in which it slides are pinned. That can leave one cell's modulus a fifth too high. The moduli are Voigt's averages, an upper bound. Neighbours are counted within 1.32 times the cation's usual distance to its three nearest anions, and their means are over the cations. The mean bond length averages each kind of bond's median. The formation energy is from the elements' crystals and molecules, whose runs had their own cutoff and k-meshes, with no correction. The electrons' responses are plain r²SCAN's. The spectrum is of independent electrons on a finer mesh, with the empty bands raised by HSE06's shift. Tauc's line is fitted where α is 30,000 to 200,000 per cm, and no gap is given where it ends well below the cells' lowest transitions. The index is at 633 nm, from ε∞ in a finite field, with that spectrum's dispersion.", "check_against_measurements": {"summary": "Against measurements on dense films and bulk glasses of oxides and oxynitrides, this method's mean error, and its root-mean-square error in a change, were: density 1% low and 5% (45 cases); Young's modulus 18% low and 21% (29 cases); index 1% high and 3% (34 cases); dielectric constant κ 3% low and 37% (76 cases); Tauc gap 13% low and 23% (31 cases, and 1 with no value). Over amorphous materials of all sorts, they were 1% high and 2% for 50 bond lengths, and 1% high and 13% for 53 coordination numbers. No formation energy or thermal conductivity was compared.", "properties": {"density": {"bar": "met", "least_change_taken_as_resolved": "12%"}, "Young's modulus": {"bar": "missed, with an error in a change of 21% (23% among films), against a bar of 11% and 64% for predicting no change", "least_change_taken_as_resolved": "26%"}, "refractive index": {"bar": "missed, with an error in a change of 4.1% among films, against a bar of 3.5% and 19% for predicting no change", "least_change_taken_as_resolved": "7%"}, "dielectric constant κ": {"bar": "missed, with an error in a change of 37% (45% among films), against a bar of 15% and 90% for predicting no change", "least_change_taken_as_resolved": "57%"}, "Tauc gap": {"bar": "missed, with an error in a change of 23%, against a bar of 9% and 39% for predicting no change", "least_change_taken_as_resolved": "26%"}, "mean bond length": {"bar": "missed, with an error in a change of 2.7% among films, against a bar of 2% and 22% for predicting no change", "least_change_taken_as_resolved": "4%"}, "mean coordination number": {"bar": "missed, with an error in a change of 13% (15% among films), against a bar of 10% and 69% for predicting no change", "least_change_taken_as_resolved": "17%"}}}, "atoms_in_the_cell": {"Hf": 9, "Mg": 4, "O": 66, "Ti": 22}, "density_g_per_cm3": 5.486, "youngs_modulus_gpa": 111.271, "mean_coordination": 5.771, "mean_bond_length_angstrom": 1.992, "formation_energy_ev_per_atom": -3.408, "static_dielectric_constant": 23.335, "refractive_index": 2.264, "tauc_gap_ev": 4.114, "bulk_modulus_gpa": 116.567, "shear_modulus_gpa": 41.491, "electronic_dielectric_constant": 4.873, "hse06_gap_between_levels_at_gamma_ev": 4.206, "failures": [], "structure_from_the_learned_potential": {"cubic_cell_side_angstrom": 10.5, "positions_angstrom": {"Hf": [[4.215, 9.744, 8.251], [8.632, 8.365, 5.18], [8.78, 3.894, 7.776], [4.362, 6.388, 0.574], [6.14, 6.41, 7.903], [2.256, 7.461, 3.006], [0.354, 3.142, 3.218], [8.276, 0.678, 2.363], [9.86, 6.845, 8.638]], "Mg": [[1.416, 4.509, 0.458], [7.805, 2.487, 4.848], [5.831, 0.907, 0.038], [9.46, 5.734, 2.735]], "O": [[0.221, 8.6, 5.366], [0.486, 0.492, 5.963], [4.716, 3.468, 7.617], [2.273, 3.219, 2.219], [3.267, 0.449, 1.539], [9.181, 9.969, 3.901], [3.17, 1.091, 4.817], [5.389, 6.254, 4.768], [6.981, 2.206, 1.352], [3.409, 7.603, 9.639], [5.41, 1.784, 5.89], [0.27, 7.254, 2.849], [5.861, 5.739, 9.769], [7.824, 7.338, 9.015], [7.019, 4.848, 6.85], [9.786, 2.873, 9.23], [7.521, 4.596, 1.272], [4.212, 6.486, 7.332], [9.316, 8.554, 7.351], [5.801, 8.45, 8.173], [1.741, 2.847, 9.772], [7.495, 9.911, 6.225], [9.161, 1.468, 0.608], [7.875, 2.38, 6.748], [1.666, 8.448, 1.152], [1.065, 1.199, 3.094], [2.407, 5.65, 4.073], [6.9, 8.813, 3.926], [1.18, 7.674, 7.861], [6.297, 7.239, 1.29], [9.793, 5.566, 7.052], [7.235, 2.931, 9.21], [7.914, 10.261, 9.271], [4.057, 4.155, 5.023], [8.658, 5.087, 9.507], [6.686, 10.101, 1.546], [9.585, 9.795, 1.437], [4.551, 2.446, 10.305], [2.598, 2.197, 7.5], [2.001, 9.452, 3.707], [6.997, 4.074, 3.992], [4.834, 9.669, 10.282], [0.158, 0.361, 8.545], [3.325, 4.997, 9.697], [4.729, 9.86, 3.673], [4.858, 9.779, 6.207], [2.55, 10.198, 9.39], [0.061, 3.15, 6.94], [4.552, 2.675, 2.98], [9.152, 2.172, 3.47], [5.519, 0.792, 8.383], [4.98, 4.924, 2.03], [2.143, 5.375, 6.788], [1.7, 3.24, 4.936], [4.03, 8.028, 1.914], [9.043, 6.843, 1.031], [6.878, 1.113, 3.859], [0.92, 5.888, 9.574], [2.543, 9.572, 6.848], [10.294, 4.202, 1.621], [2.671, 5.77, 1.658], [3.273, 7.716, 4.895], [10.133, 8.599, 9.864], [7.286, 7.281, 6.356], [10.137, 4.665, 4.395], [8.327, 6.626, 4.127]], "Ti": [[0.748, 4.517, 5.866], [3.552, 3.196, 9.159], [3.678, 5.988, 5.592], [0.659, 9.397, 7.021], [3.447, 4.41, 3.031], [6.185, 3.521, 2.424], [8.377, 3.197, 0.099], [6.138, 2.293, 7.542], [0.438, 10.348, 4.309], [5.831, 8.781, 2.394], [2.988, 1.466, 2.905], [2.404, 6.428, 8.537], [3.366, 9.574, 5.112], [6.125, 10.341, 4.908], [7.514, 6.198, 0.255], [9.55, 10.403, 10.0], [10.35, 8.184, 1.23], [3.625, 2.573, 5.924], [7.531, 9.065, 7.928], [7.032, 5.72, 5.089], [0.84, 2.119, 8.361], [3.118, 9.484, 0.393]]}}, "structure_relaxed_by_dft": {"cubic_cell_side_angstrom": 10.489, "positions_angstrom": {"Hf": [[4.214, 9.729, 8.245], [8.625, 8.355, 5.159], [8.783, 3.887, 7.769], [4.354, 6.386, 0.578], [6.129, 6.41, 7.888], [2.245, 7.45, 3.003], [0.346, 3.138, 3.203], [8.258, 0.666, 2.357], [9.848, 6.831, 8.642]], "Mg": [[1.419, 4.504, 0.458], [7.81, 2.484, 4.838], [5.777, 0.887, 0.077], [9.441, 5.733, 2.721]], "O": [[0.231, 8.589, 5.363], [0.488, 0.489, 5.96], [4.715, 3.474, 7.611], [2.262, 3.221, 2.218], [3.316, 0.442, 1.534], [9.18, 9.966, 3.896], [3.166, 1.087, 4.812], [5.384, 6.234, 4.801], [6.974, 2.202, 1.339], [3.394, 7.596, 9.636], [5.398, 1.776, 5.899], [0.249, 7.259, 2.854], [5.848, 5.75, 9.755], [7.81, 7.324, 9.0], [7.031, 4.843, 6.853], [9.791, 2.858, 9.23], [7.505, 4.596, 1.265], [4.199, 6.484, 7.328], [9.311, 8.538, 7.336], [5.803, 8.444, 8.144], [1.754, 2.848, 9.766], [7.496, 9.889, 6.206], [9.164, 1.466, 0.62], [7.874, 2.371, 6.741], [1.668, 8.435, 1.16], [1.069, 1.199, 3.07], [2.369, 5.637, 4.072], [6.898, 8.805, 3.913], [1.185, 7.667, 7.858], [6.296, 7.239, 1.29], [9.794, 5.565, 7.046], [7.241, 2.95, 9.191], [7.913, 10.249, 9.257], [4.034, 4.147, 5.0], [8.662, 5.082, 9.494], [6.642, 10.114, 1.551], [9.542, 9.774, 1.428], [4.545, 2.461, 10.32], [2.601, 2.192, 7.487], [2.012, 9.449, 3.704], [6.99, 4.068, 3.986], [4.832, 9.614, 10.268], [0.162, 0.357, 8.534], [3.329, 4.996, 9.7], [4.729, 9.85, 3.681], [4.847, 9.79, 6.211], [2.555, 10.216, 9.383], [0.071, 3.148, 6.936], [4.549, 2.674, 2.961], [9.138, 2.162, 3.447], [5.506, 0.795, 8.402], [4.974, 4.936, 2.039], [2.145, 5.359, 6.775], [1.677, 3.222, 4.923], [4.024, 8.001, 1.931], [9.053, 6.822, 1.002], [6.868, 1.121, 3.859], [0.923, 5.867, 9.56], [2.538, 9.55, 6.841], [10.269, 4.197, 1.599], [2.656, 5.766, 1.657], [3.278, 7.705, 4.877], [10.132, 8.595, 9.851], [7.297, 7.267, 6.349], [10.094, 4.645, 4.385], [8.311, 6.619, 4.111]], "Ti": [[0.741, 4.516, 5.843], [3.553, 3.205, 9.156], [3.658, 5.987, 5.583], [0.642, 9.381, 7.02], [3.438, 4.404, 3.021], [6.187, 3.524, 2.407], [8.381, 3.2, 0.101], [6.142, 2.295, 7.556], [0.445, 10.346, 4.296], [5.813, 8.77, 2.394], [2.998, 1.454, 2.903], [2.403, 6.421, 8.524], [3.351, 9.567, 5.123], [6.107, 10.341, 4.907], [7.496, 6.203, 0.245], [9.543, 10.406, 9.989], [10.337, 8.173, 1.225], [3.628, 2.573, 5.923], [7.529, 9.059, 7.909], [7.036, 5.708, 5.092], [0.844, 2.12, 8.354], [3.11, 9.471, 0.388]]}}, "run_times": ["melt and quench on the learned potential PET-MAD-S 1.6 (with VASP's single points, to correct its pressure), 6 runs (98 to 102 atoms): 6,220 to 6,700 s each on 4 vCPUs (AMD EPYC).", "r²SCAN+rVV10 relaxation in VASP, 6 runs (98 to 102 atoms): 488 to 1,213 s each on 16 vCPUs (AMD EPYC, Intel Xeon).", "r²SCAN response to a field in VASP, 4 runs (98 to 102 atoms): 767 to 2,042 s each on 16 vCPUs (AMD EPYC, Intel Xeon).", "r²SCAN+rVV10 force constants in VASP, 4 runs (98 to 102 atoms): 371 to 873 s each on 16 vCPUs (AMD EPYC).", "r²SCAN+rVV10 elastic constants in VASP, 6 runs (98 to 102 atoms): 841 to 1,990 s each on 16 vCPUs (AMD EPYC, Intel Xeon).", "HSE06 levels in VASP, 4 runs (98 to 102 atoms): 160 to 330 s each on 16 vCPUs (AMD EPYC, Intel Xeon).", "r²SCAN optical spectrum in VASP, 4 runs (98 to 102 atoms): 451 to 709 s each on 16 vCPUs (AMD EPYC, Intel Xeon)."]}